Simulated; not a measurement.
{"formula": "RbCaPuCl6", "space_group": "P-31c", "property": "effective masses", "method": {"name": "r²SCAN+rVV10 without spin–orbit coupling or phonons, as the bare bands' conductivity masses, averaged over each edge's carriers at 300 K", "program": "The DFT code and BoltzTraP2 26.3.1"}, "notes": ["A carrier's mass is the harmonic mean over directions.", "The distance to the next band is the least at one k-point, among the states within 0.1 eV of the edge.", "The masses are averaged over magnetic domains.", "A density-of-states mass is that of one band with both spins which would hold as many carriers.", "The moments are held in their order, which a real crystal may have lost at 300 K. Another order, even of nearly the same energy, can halve or double a heavy mass.", "Values are capped at 50 mₑ. A heavier mass is only rough, and the interpolation's noise can make it far too light.", "In reality an actinide's 5f bands are much changed by spin–orbit coupling and by correlation, which are left out, so the figures for any edge that is made of them are only a rough guide.", "The remaining notes are on the crystal's structure and ground state.", "A partly filled 5f shell has several states in r²SCAN, and a calculation can end in one that is up to 0.1 eV per atom above the lowest, with another gap and another ranking of the magnetic orders.", "r²SCAN puts the filled 5f levels of plutonium too high and the empty ones too low, so the real gap may be much wider than r²SCAN's, as it was by 1.5 to 2 eV in our tests of three dioxides.", "With spin–orbit coupling a gap in r²SCAN+rVV10 is usually too narrow, so it needn't be nearer the real one than the gap without.", "r²SCAN+rVV10 can choose the wrong magnetic order, or give one to a crystal that really has none."], "caution": "Some of these results are doubtful; see the notes after them.", "values": {"electron_mass_mₑ": "over 50", "electron_masses_by_direction_mₑ": {"in the ab plane": "over 50", "along c": "over 50"}, "electron_density_of_states_mass_mₑ": 15, "effective_density_of_conduction_states_at_300_K_per_cm3": 1.5e+21, "conduction_bottom_at": "M", "distance_to_the_next_conduction_band_of_its_spin_eV": 0.0, "distance_to_the_conduction_bottom_of_the_other_spin_eV": 1.65, "hole_mass_mₑ": "over 50", "hole_masses_by_direction_mₑ": {"in the ab plane": "over 50", "along c": "over 50"}, "hole_density_of_states_mass_mₑ": 24, "effective_density_of_valence_states_at_300_K_per_cm3": 2.9e+21, "valence_top_at": "L", "distance_to_the_next_valence_band_of_its_spin_eV": 0.0, "distance_to_the_valence_top_of_the_other_spin_eV": 2.63}, "structure": {"cell": {"a": 7.188, "c": 13.325}, "sites": [["Rb", "2b", 0, 0, 0], ["Ca", "2c", "1/3", "2/3", 0.25], ["Pu", "2d", "2/3", "1/3", 0.25], ["Cl", "12i", 0, 0.3743, 0.6358]], "relaxed_in": "r²SCAN+rVV10", "starting_structure": "a calculated one from the Alexandria database"}, "ground_state": {"method": "r²SCAN+rVV10", "program": "dft", "energy_above_hull_meV_per_atom": 50, "magnetic_order": "ferromagnetic", "kind_of_order_is_decided_in_this_method": false}, "notes_on_the_results": {"notes": ["Electrons, whose edge lies at M: 63 mₑ in the ab plane and 1600 along c, with a harmonic mean of 92. Their density-of-states mass, that of one band with both spins which would hold as many carriers as all their valleys do, is 15.2 mₑ. At the edge's own wavevector, the next band of its spin lies 0.01 eV higher. Among the states within 0.1 eV of the edge, that vertical distance falls to zero. The other spin's edge lies about 1.65 eV higher.", "The valence band comes within 0.02 eV of its top at M too.", "Holes, whose edge lies at L: 3000 mₑ in the ab plane and 5000 along c, with a harmonic mean of 3500. Their band comes within 0.02 eV of that edge at M, where the gap counts as direct. Their density-of-states mass, that of one band with both spins which would hold as many carriers as all their valleys do, is 23.9 mₑ. Two bands of one spin meet at the edge, to within 5 meV. The other spin's edge lies about 2.63 eV lower.", "HSE06 puts the valence top at Γ, so the holes' masses may differ from these.", "The gap of these bands, 1.12 eV, is well under HSE06's, 3.68, so their edges may be other states than the real ones, or have other shapes.", "The interpolation failed our checks on a uniform k-mesh of 108 points, so these masses are from one of 256, with any finer points near the band edges.", "The remaining notes are on the crystal's structure and ground state.", "The ground state's moments on plutonium are the spins alone, without the orbital moments that spin–orbit coupling brings. The real moments on plutonium, and their order, may be quite different, or they may vanish.", "A distortion to a lower symmetry strains the crystal by up to 0.3% and shifts atoms by up to 0.03 Å, which is averaged out in the structure that is given."], "on_the_method": {"known_error": "We have no test on magnets or on bands as narrow as its electrons' and holes', whose masses depend strongly on the functional, and whose real carriers often hop as small polarons."}}, "run_times": {"this_property": ["r²SCAN+rVV10 single point with band energies, 8 runs (18 atoms, 75 k-points, spin-polarised): from 79 s (bands at 40 k-points) to 3.6 min (bands at 320 k-points) on 16 vCPUs (AMD EPYC), summing to 18 min.", "BoltzTraP2, band interpolation and Boltzmann transport, 2 runs (18 atoms, 10 bands): 4 s (78 irreducible k-points) and 6 s (34 irreducible k-points) on 4 vCPUs (Intel Xeon).", "Together these used 4.8 vCPU-hours."]}}